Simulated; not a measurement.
{"formula": "ZrIr3Al2", "space_group": "P4/mmm", "property": "Bader charges", "method": {"name": "r²SCAN, with Bader's analysis of the density", "program": "our DFT code", "known_error": "In our tests on over 100 crystals, our DFT code's and VASP's mean charges of an element differed by 0.01 e in the median, and by about 0.3 e at most, in perchlorates, where our DFT code's match a calculation with all the electrons."}, "notes": ["Sites are numbered by element in the order of the structure's list, and are given only where an element's atoms differ by 0.05 e or more.", "A Bader charge is not an oxidation state: in a salt it's usually smaller, and in an alloy it also counts how the atoms share the space.", "Our own script averages the atoms' charges, and gives any maximum of the density on a bond between two like atoms of a non-metal or metalloid to those atoms.", "Electrons between the atoms, as in an electride, count as an atom's unless the density has a maximum there.", "The values leave out spin–orbit coupling."], "structure": {"cell": {"a": 2.978, "c": 10.005}, "sites": [["Zr", "1a", 0, 0, 0], ["Ir", "1d", 0.5, 0.5, 0.5], ["Ir", "2h", 0.5, 0.5, 0.196], ["Al", "2g", 0, 0, 0.3452]], "relaxed_in": "r²SCAN", "starting_structure": "a calculated one from the Alexandria database"}, "values": {"mean_charges_e": {"Zr": 1.67, "Ir": -2.06, "Al": 2.25}, "charges_of_unlike_sites_e": {"Ir1": -2.22, "Ir2": -1.98}, "mean_basin_volumes_Å3": {"Zr": 12.4, "Ir": 22.6, "Al": 4.3}}, "ground_state": {"method": "r²SCAN", "program": "our DFT code", "energy_above_hull_meV_per_atom": 10, "magnetic_order": "none"}, "run_times": {"this_property": ["Our DFT code, r²SCAN single point with Bader charges (6 atoms, 972 k-points): 16 s on 4 vCPUs (AMD EPYC)."]}}